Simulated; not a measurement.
{"formula": "BiCoF5", "space_group": "C2/c", "property": "electric field gradients and quadrupole couplings", "method": {"name": "r²SCAN+U (U = 2.3 eV on Co)", "program": "dft", "known_error": "In our tests on 74 crystals, none a known magnet or with a U, 83 quadrupole couplings lay typically 10% from the measured ones, but small ones can be far off, and in four salts with nearly degenerate d orbitals Fe's Mössbauer splittings were mostly 1.6 to 3 times too large."}, "notes": ["The gradients are for atoms at rest. Vzz is the tensor's principal value of largest size. A coupling is the size of eQVzz/h, for the isotope's tabulated quadrupole moment Q (Stone, IAEA, INDC(NDS)-0833, 2021, and for Bi arXiv:2503.19488). A site's number counts its element's sites in the structure's order. The gradients are calculated with harder PAW data than usual, which can change the gradients at elements other than Bi by about a tenth.", "Spin–orbit coupling is left out, which can move the gradients at and beside Bi. In our tests it moved some heavy elements' by next to nothing, and Bi's in Bi₂Se₃ by over half.", "The gradients are those of the magnetic state, whose order, uneven filling of the orbitals or slight distortion can give a site a gradient or an asymmetry that the structure's symmetry forbids. Where it makes a site's atoms differ, the largest is given. An NQR line leaves out the hyperfine field of that order, which would split it.", "The remaining notes are on the crystal's structure and ground state.", "In our tests on five chlorides and bromides, the gap in r²SCAN with a U was up to 1.5 eV too narrow. We have tested no fluoride, whose gap may be several eV too narrow.", "With spin–orbit coupling a gap in r²SCAN+U is usually too narrow, so it needn't be nearer the real one than the gap without.", "r²SCAN+U can choose the wrong magnetic order, or give one to a crystal that really has none."], "caution": "The crystal's structure or ground state is in some doubt; see the notes after the results.", "structure": {"cell": {"a": 9.206, "b": 6.757, "c": 7.74, "beta": 114.67}, "sites": [["Bi", "4e", 0, 0.4462, 0.25], ["Co", "4a", 0, 0, 0], ["F", "4e", 0, 0.0985, 0.25], ["F", "8f", 0.0083, 0.307, 0.9645], ["F", "8f", 0.2361, 0.0186, 0.6228]], "relaxed_in": "r²SCAN+U (U = 2.3 eV on Co)", "starting_structure": "a calculated one from the Alexandria database"}, "values": {"sites": {"Bi": {"Vzz_1e21_V_per_m2": -16.9, "asymmetry": 0.31, "Vzz_axis": "towards a neighbouring F", "isotope": "209Bi", "quadrupole_coupling_size_MHz": 173, "highest_NQR_line_MHz": 28.6}, "Co": {"Vzz_1e21_V_per_m2": -9.67, "asymmetry": 0.41, "isotope": "59Co", "quadrupole_coupling_size_MHz": 98.2, "highest_NQR_line_MHz": 20.7}, "F1": {"Vzz_1e21_V_per_m2": -7.13, "asymmetry": 0.41}, "F2": {"Vzz_1e21_V_per_m2": -6.61, "asymmetry": 0.58}, "F3": {"Vzz_1e21_V_per_m2": 10.1, "asymmetry": 0.11}}}, "ground_state": {"method": "r²SCAN+U", "program": "dft", "energy_above_hull_meV_per_atom": 65, "magnetic_order": "antiferromagnetic"}, "notes_on_the_results": {"notes": ["By Löwdin's projections, Bi's p orbital along the axis of Vzz holds 0.39 electrons, and the two across it 0.40 each on average. These counts move charge from anions to cations, so they compare only between sites with like neighbours, and to about 0.03 electron. In our tests an imbalance of under 0.2 electron followed the gradient poorly.", "The remaining notes are on the crystal's structure and ground state.", "The electrons with a U may settle in several states, and this is the lowest that a search found in this cell."]}, "run_times": {"this_property": ["r²SCAN+U single point with electric field gradients (14 atoms, 192 k-points, spin-polarised, 800 eV cutoff): 76 s on 16 vCPUs (AMD EPYC).", "r²SCAN+U single point (14 atoms, 192 k-points, spin-polarised): 39 s on 16 vCPUs (AMD EPYC).", "Together these used 31 vCPU-minutes."]}}